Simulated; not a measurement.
{"series": "Binding of CH₂N₅⁻, to give Co(II) with n × 5-aminotetrazolate, at a net charge of +2 − n", "what_changes": "the number of ligands, n", "about": "These values are gathered from the members' own records, and the series may have further members that aren't given here. A pair of members is compared in the methods that have both. The methods disagree on it if two put it in opposite orders, each by more than any stated margin, and it's otherwise too close to tell if one is within that margin. Signs are counted likewise. A percentage is null where the mean size is within the margin. Agreement between methods doesn't show that they're right.", "quantities": [{"quantity": "log₁₀ K of binding, with 12 outer waters", "methods_and_checks": ["Single points in def2-TZVPD and SMD water, with any CCSD(T) in a local approximation (DLPNO) and near its basis limit, on B3LYP-D4's structures and vibrations of the lowest forms that a learned potential proposed, at 25 °C. Any CCSD(T) has ωB97M-V's outer waters. All methods share their arrangements, which scatter by about 6 kJ/mol a solute, so small differences between members may be chance. Against 553 binding constants that were measured, or follow from measured constants, ωB97M-V's values with 12 outer waters were 2.5 powers of ten off on average (50% of their mean size), with a mean error of +1.8. The other methods' average misses were: PBE0-D3(BJ) 3.3, r²SCAN-D4 2.9, CCSD(T) 2.5 (on 131). Between like-charged cases that differ only in the ion or the ligand, the 2741 changes were off by 67% of their measured mean size, and 92% of the 1754 of a power of ten or more had the right sign. Within one oxidation state, the 2708 changes were off by 67% of their measured mean size, and 92% of the 1736 of a power of ten or more had the right sign. The check of ωB97M-V, whose marks were 2 powers of ten, 50% and 85%, was missed."], "members": [{"member": "n = 1", "note": "[Co(H₂O)₆]²⁺ + CH₂N₅⁻ ⇌ [Co(CH₂N₅)(H₂O)₅]⁺ + H₂O.", "ωB97M-V": 6.2, "PBE0-D3(BJ)": 5.8, "r²SCAN-D4": 6.2}, {"member": "n = 2", "note": "[Co(CH₂N₅)(H₂O)₅]⁺ + CH₂N₅⁻ ⇌ [Co(CH₂N₅)₂(H₂O)₄] + H₂O.", "ωB97M-V": 0.2, "PBE0-D3(BJ)": -0.3, "r²SCAN-D4": -0.4}], "agreement": {"margin": 0.5, "all methods": {"on_each_member's_sign": {"agree": 1, "disagree": 0, "too_close_to_tell": 1}, "on_each_pair's_order": {"agree": 1, "disagree": 0}}, "PBE0-D3(BJ) against ωB97M-V": {"on_each_member's_sign": {"agree": 1, "disagree": 0, "too_close_to_tell": 1}, "on_each_pair's_order": {"agree": 1, "disagree": 0}, "mean_difference": -0.45, "mean_absolute_difference_as_percent_of_the_mean_size": 14.1, "mean_absolute_difference_in_changes_between_members_as_percent_of_their_mean_size": 1.7}, "r²SCAN-D4 against ωB97M-V": {"on_each_member's_sign": {"agree": 1, "disagree": 0, "too_close_to_tell": 1}, "on_each_pair's_order": {"agree": 1, "disagree": 0}, "mean_difference": -0.3, "mean_absolute_difference_as_percent_of_the_mean_size": 9.4, "mean_absolute_difference_in_changes_between_members_as_percent_of_their_mean_size": 10.0}}}, {"quantity": "log₁₀ K of binding, with no outer waters", "methods_and_checks": ["Single points in def2-TZVPD and SMD water, with any CCSD(T) in a local approximation (DLPNO) and near its basis limit, on B3LYP-D4's structures and vibrations of the lowest forms that a learned potential proposed, at 25 °C. Each species' form was chosen by ωB97M-V, allowing for outer waters, and so needn't be its lowest without them, or in another method. Against 553 binding constants that were measured, or follow from measured constants, ωB97M-V's values with no outer waters were 9.3 powers of ten off on average (185% of their mean size), with a mean error of +9.3. The other methods' average misses were: PBE0-D3(BJ) 10.0, r²SCAN-D4 10.1, LC-ωPBE-D3(BJ) 10.4, CCSD(T) 9.1 (on 188). Between like-charged cases that differ only in the ion or the ligand, the 2741 changes were off by 121% of their measured mean size, and 93% of the 1754 of a power of ten or more had the right sign. Within one oxidation state, the 2708 changes were off by 120% of their measured mean size, and 93% of the 1736 of a power of ten or more had the right sign. The check of ωB97M-V, whose marks were 2 powers of ten, 50% and 85%, was missed."]}, {"quantity": "the product's shortest bond from the centre to that ligand, in Å", "methods_and_checks": ["B3LYP-D4 in C-PCM water, with no outer waters. Each species' form was chosen by ωB97M-V, allowing for outer waters, and so needn't be its lowest without them, or in another method."], "members": [{"member": "n = 1", "note": "In [Co(CH₂N₅)(H₂O)₅]⁺.", "B3LYP-D4": 2.071}, {"member": "n = 2", "note": "In [Co(CH₂N₅)₂(H₂O)₄].", "B3LYP-D4": 2.078}]}]}